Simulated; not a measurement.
{"formula": "Ta4NbMo3", "space_group": "Pmmm", "property": "Bader charges", "method": {"name": "r²SCAN, with Bader's analysis of the density", "program": "our DFT code", "known_error": "In our tests on over 100 crystals, our DFT code's and VASP's mean charges of an element differed by 0.01 e in the median, and by about 0.3 e at most, in perchlorates, where our DFT code's match a calculation with all the electrons."}, "notes": ["Sites are numbered by element in the order of the structure's list, and are given only where an element's atoms differ by 0.05 e or more.", "A Bader charge is not an oxidation state: in a salt it's usually smaller, and in an alloy it also counts how the atoms share the space.", "Our own script averages the atoms' charges, and gives any maximum of the density on a bond between two like atoms of a non-metal or metalloid to those atoms.", "Electrons between the atoms, as in an electride, count as an atom's unless the density has a maximum there.", "The values leave out spin–orbit coupling."], "values": {"mean_charges_e": {"Ta": 0.41, "Nb": 0.18, "Mo": -0.6}, "charges_of_unlike_sites_e": {"Ta1": 0.23, "Ta2": 0.56, "Ta3": 0.42}, "mean_basin_volumes_Å3": {"Ta": 16.2, "Nb": 16.4, "Mo": 18.1}}, "structure": {"cell": {"a": 3.237, "b": 4.571, "c": 9.17}, "sites": [["Ta", "1a", 0, 0, 0], ["Ta", "1c", 0, 0, 0.5], ["Ta", "2r", 0, 0.5, 0.2578], ["Nb", "1f", 0.5, 0.5, 0], ["Mo", "1h", 0.5, 0.5, 0.5], ["Mo", "2s", 0.5, 0, 0.2496]], "relaxed_in": "r²SCAN", "starting_structure": "a calculated one from the Alexandria database"}, "ground_state": {"method": "r²SCAN", "program": "our DFT code", "energy_above_hull_meV_per_atom": 23, "magnetic_order": "none"}, "run_times": {"this_property": ["Our DFT code, r²SCAN single point with Bader charges (8 atoms, 640 k-points): 46 s on 4 vCPUs (AMD EPYC)."]}}